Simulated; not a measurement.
{"formula": "InAl2N3", "space_group": "Cmc2_1", "property": "Raman spectrum", "method": {"name": "harmonic modes at Γ, from force constants, Born charges and Raman tensors by perturbation theory in r²SCAN, with Placzek's formula for a powder's areas at 532 nm and 300 K, off resonance", "program": "The DFT code, with our own scripts for the modes, their symmetries and their areas", "known_error": "In our tests on 40 insulators, half of 110 measured Raman lines were met within 1.4%, and nine in ten within 7%; the line of largest area was the one that is measured strongest in 8 of 10 crystals (whose spectra we took from memory), and no efficiency was set against a measured one."}, "notes": ["Strongest means of largest area. Widths aren't calculated, and a narrow line may stand taller.", "Stability away from Γ wasn't calculated.", "The remaining notes are on the crystal's structure and ground state.", "The gap in r²SCAN is typically 20 to 30% too narrow, by our tests."], "caution": "Some of these results are doubtful; see the notes after them.", "structure": {"cell": {"a": 9.76, "b": 5.612, "c": 5.199}, "sites": [["In", "4a", 0, 0.178, 0], ["Al", "8b", 0.1717, 0.3368, 0.4945], ["N", "4a", 0, 0.2014, 0.5799], ["N", "8b", 0.185, 0.3514, 0.13]], "relaxed_in": "r²SCAN", "starting_structure": "a calculated one from the Materials Project"}, "values": {"lines_allowed_by_symmetry": 33, "strongest_line_cm-1": 556, "strongest_line_percent_of_area": 24, "strongest_line_efficiency_1e-9_per_cm_per_sr": 140, "total_efficiency_1e-9_per_cm_per_sr": 560, "lines": [{"frequency_cm-1": 132, "symmetry": "A2", "area_percent_of_strongest": 2, "kinetic_energy_and_motion": "In 87%"}, {"frequency_cm-1": 140, "symmetry": "A1", "area_percent_of_strongest": 3, "kinetic_energy_and_motion": "In 82%"}, {"frequency_cm-1": 163, "symmetry": "B2", "area_percent_of_strongest": "<1", "kinetic_energy_and_motion": "In 95%"}, {"frequency_cm-1": 200, "symmetry": "A1", "area_percent_of_strongest": 11, "kinetic_energy_and_motion": "In 44%, Al 38%, N 19%"}, {"frequency_cm-1": 230, "symmetry": "B2", "area_percent_of_strongest": "<1", "kinetic_energy_and_motion": "In 41%, Al 40%, N 19%"}, {"frequency_cm-1": 268, "symmetry": "B1", "area_percent_of_strongest": "<1", "kinetic_energy_and_motion": "In 43%, Al 39%, N 19%"}, {"frequency_cm-1": 304, "symmetry": "A2", "area_percent_of_strongest": "<1", "kinetic_energy_and_motion": "Al 68%, N 25%"}, {"frequency_cm-1": 315, "symmetry": "A1", "area_percent_of_strongest": 11, "kinetic_energy_and_motion": "Al 60%, N 25%, In 15%"}, {"frequency_cm-1": 361, "symmetry": "A2", "area_percent_of_strongest": "<1", "kinetic_energy_and_motion": "Al 84%, N 16%"}, {"frequency_cm-1": 364, "symmetry": "B1", "area_percent_of_strongest": 2, "kinetic_energy_and_motion": "Al 83%, N 16%"}, {"frequency_cm-1": 403, "symmetry": "B2", "area_percent_of_strongest": "<1", "kinetic_energy_and_motion": "Al 71%, N 27%"}, {"frequency_cm-1": 433, "symmetry": "A2", "area_percent_of_strongest": 9, "kinetic_energy_and_motion": "Al 75%, N 21%"}, {"frequency_cm-1": 440, "symmetry": "A1", "area_percent_of_strongest": 81, "kinetic_energy_and_motion": "Al 72%, N 27%"}, {"frequency_cm-1": 466, "symmetry": "B1", "area_percent_of_strongest": "<1", "kinetic_energy_and_motion": "Al 90%"}, {"frequency_cm-1": 483, "symmetry": "B2", "area_percent_of_strongest": 4, "kinetic_energy_and_motion": "Al 53%, N 42%"}, {"frequency_cm-1": 495, "symmetry": "A1", "area_percent_of_strongest": 46, "kinetic_energy_and_motion": "N 83%"}, {"frequency_cm-1": 526, "symmetry": "B2", "area_percent_of_strongest": 5, "kinetic_energy_and_motion": "N 73%, Al 26%"}, {"frequency_cm-1": 556, "symmetry": "A1", "area_percent_of_strongest": 100, "kinetic_energy_and_motion": "N 86%"}, {"frequency_cm-1": 558, "symmetry": "A2", "area_percent_of_strongest": 28, "kinetic_energy_and_motion": "N 80%, Al 18%"}, {"frequency_cm-1": 580, "symmetry": "B1", "area_percent_of_strongest": 12, "kinetic_energy_and_motion": "N 83%, Al 16%"}, {"frequency_cm-1": 582, "symmetry": "B2", "area_percent_of_strongest": 7, "kinetic_energy_and_motion": "N 77%, Al 22%"}, {"frequency_cm-1": 600, "symmetry": "B2", "area_percent_of_strongest": 13, "kinetic_energy_and_motion": "N 70%, Al 30%"}, {"frequency_cm-1": 602, "symmetry": "A1", "area_percent_of_strongest": 49, "kinetic_energy_and_motion": "N 72%, Al 28%; stretches Al–N"}, {"frequency_cm-1": 659, "symmetry": "A1", "area_percent_of_strongest": 6, "kinetic_energy_and_motion": "N 74%, Al 26%; stretches Al–N"}, {"frequency_cm-1": 669, "symmetry": "B1", "area_percent_of_strongest": 2, "kinetic_energy_and_motion": "N 77%, Al 23%; stretches Al–N"}, {"frequency_cm-1": 672, "symmetry": "A2", "area_percent_of_strongest": 7, "kinetic_energy_and_motion": "N 82%, Al 18%; stretches Al–N"}, {"frequency_cm-1": 693, "symmetry": "B2", "area_percent_of_strongest": 4, "kinetic_energy_and_motion": "N 73%, Al 27%; stretches Al–N"}, {"frequency_cm-1": 702, "symmetry": "A2", "area_percent_of_strongest": "<1", "kinetic_energy_and_motion": "N 78%, Al 22%; stretches Al–N"}, {"frequency_cm-1": 706, "symmetry": "A1", "area_percent_of_strongest": 2, "kinetic_energy_and_motion": "N 86%; stretches Al–N"}, {"frequency_cm-1": 714, "symmetry": "B2", "area_percent_of_strongest": "<1", "kinetic_energy_and_motion": "N 97%; stretches Al–N"}, {"frequency_cm-1": 723, "symmetry": "B1", "area_percent_of_strongest": 1, "kinetic_energy_and_motion": "N 86%; stretches Al–N"}, {"frequency_cm-1": 723, "symmetry": "B1", "area_percent_of_strongest": 2, "kinetic_energy_and_motion": "N 90%; stretches Al–N"}, {"frequency_cm-1": 724, "symmetry": "A2", "area_percent_of_strongest": "<1", "kinetic_energy_and_motion": "N 91%; stretches Al–N"}], "optical_modes_by_where_symmetry_allows_them": {"Raman": "8A2", "Raman and infrared": "9A1 + 7B1 + 9B2"}, "mean_electronic_permittivity": 5.06}, "ground_state": {"method": "r²SCAN", "program": "dft", "energy_above_hull_meV_per_atom": 8, "magnetic_order": "none"}, "notes_on_the_results": {"notes": ["The line at 440 cm⁻¹ is 81% as strong as the strongest, so a small error could make them change places.", "With a least direct gap of only 2.75 eV in r²SCAN, the Raman strengths are rough, and in our test a gap of 1.2 eV gave ZnO the wrong strongest line. They grow fast as a gap narrows, so any error in the gap shows in them, and a laser of 2.33 eV that is near the real gap, or above it, gives other strengths, by resonance.", "Polar modes are given at their transverse frequencies, with only the Raman area that is scattered within about 15 cm⁻¹ of those. Their longitudinal and oblique waves scatter at other frequencies, up to 845 cm⁻¹, and are left out of the lines, the total and the shares."]}, "run_times": {"this_property": ["r²SCAN DFPT Γ-point phonons, permittivity and Born charges with their ground state (12 atoms, 120 k-points, further k-points of its own for the field's response): 53 s on 4 vCPUs (AMD EPYC 9R45).", "r²SCAN DFPT Raman tensors and χ⁽²⁾ with their ground state (12 atoms, 80 k-points, 150-point k-mesh for the density and further k-points of its own for the field's response): 90 s on 16 vCPUs (AMD EPYC).", "Together these used 28 vCPU-minutes."]}}